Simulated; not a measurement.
{"formula": "Mn2Ti3Sb(PO4)6", "space_group": "R3", "property": "electric field gradients and quadrupole couplings", "method": {"name": "r²SCAN+U (U = 1.7 eV on Mn and 1.4 eV on Ti)", "program": "dft", "known_error": "In our tests on 74 crystals, none a known magnet or with a U, 83 quadrupole couplings lay typically 10% from the measured ones, but small ones can be far off, and in four salts with nearly degenerate d orbitals Fe's Mössbauer splittings were mostly 1.6 to 3 times too large."}, "notes": ["The gradients are for atoms at rest. Vzz is the tensor's principal value of largest size. A coupling is the size of eQVzz/h, for the isotope's tabulated quadrupole moment Q (Stone, IAEA, INDC(NDS)-0833, 2021). A site's number counts its element's sites in the structure's order.", "Spin–orbit coupling is left out, which can move the gradients at and beside Sb. In our tests it moved some heavy elements' by next to nothing, and Bi's in Bi₂Se₃ by over half.", "The gradients are those of the magnetic state, whose order, uneven filling of the orbitals or slight distortion can give a site a gradient or an asymmetry that the structure's symmetry forbids. Where it makes a site's atoms differ, the largest is given. An NQR line leaves out the hyperfine field of that order, which would split it.", "The remaining notes are on the crystal's structure and ground state.", "In our tests on oxides, the gap in r²SCAN with a U missed measured ones by 0.5 eV on average, and was about as often too wide as too narrow.", "r²SCAN+U can choose the wrong magnetic order, or give one to a crystal that really has none."], "caution": "Some of these results are doubtful; see the notes after them.", "structure": {"cell": {"a": 8.733, "c": 20.617}, "sites": [["Mn", "3a", 0, 0, 0.0018], ["Mn", "3a", 0, 0, 0.503], ["Ti", "3a", 0, 0, 0.1448], ["Ti", "3a", 0, 0, 0.3512], ["Ti", "3a", 0, 0, 0.6561], ["Sb", "3a", 0, 0, 0.849], ["P", "9b", -0.0055, 0.3094, 0.756], ["P", "9b", 0.0061, 0.7043, 0.2499], ["O", "9b", -0.0181, 0.1737, 0.7042], ["O", "9b", -0.0097, 0.1616, 0.4167], ["O", "9b", 0.0198, 0.8312, 0.925], ["O", "9b", 0.0123, 0.8183, 0.3076], ["O", "9b", 0.09, 0.4058, 0.4911], ["O", "9b", 0.118, 0.6543, 0.8537], ["O", "9b", 0.1679, 0.4814, 0.7424], ["O", "9b", 0.1681, 0.6768, 0.2529]], "relaxed_in": "r²SCAN+U (U = 1.7 eV on Mn and 1.4 eV on Ti)", "starting_structure": "a calculated one from the Materials Project"}, "values": {"sites": {"Mn1": {"Vzz_1e21_V_per_m2": -2.66, "asymmetry": 0.0, "isotope": "55Mn", "quadrupole_coupling_size_MHz": 21.2, "highest_NQR_line_MHz": 6.37}, "Mn2": {"Vzz_1e21_V_per_m2": -4.73, "asymmetry": 0.0, "isotope": "55Mn", "quadrupole_coupling_size_MHz": 37.7, "highest_NQR_line_MHz": 11.3}, "Ti1": {"Vzz_1e21_V_per_m2": -8.06, "asymmetry": 0.0, "isotope": "49Ti", "quadrupole_coupling_size_MHz": 48.1, "highest_NQR_line_MHz": 10.3}, "Ti2": {"Vzz_1e21_V_per_m2": 1.05, "asymmetry": 0.0, "isotope": "49Ti", "quadrupole_coupling_size_MHz": 6.26, "highest_NQR_line_MHz": 1.34}, "Ti3": {"Vzz_1e21_V_per_m2": -0.28, "asymmetry": 0.0, "isotope": "49Ti", "quadrupole_coupling_size_MHz": 1.7, "highest_NQR_line_MHz": 0.364}, "Sb": {"Vzz_1e21_V_per_m2": -3.87, "asymmetry": 0.0, "Vzz_axis": "along c", "isotope": "121Sb", "quadrupole_coupling_size_MHz": 50.8, "highest_NQR_line_MHz": 15.2}, "P1": {"Vzz_1e21_V_per_m2": -2.61, "asymmetry": 0.82}, "P2": {"Vzz_1e21_V_per_m2": -1.84, "asymmetry": 0.37}, "O1": {"Vzz_1e21_V_per_m2": 10.1, "asymmetry": 0.06, "isotope": "17O", "quadrupole_coupling_size_MHz": 6.23, "highest_NQR_line_MHz": 1.87}, "O2": {"Vzz_1e21_V_per_m2": 9.09, "asymmetry": 0.57, "isotope": "17O", "quadrupole_coupling_size_MHz": 5.62, "highest_NQR_line_MHz": 1.6}, "O3": {"Vzz_1e21_V_per_m2": 10.4, "asymmetry": 0.77, "isotope": "17O", "quadrupole_coupling_size_MHz": 6.44, "highest_NQR_line_MHz": 1.77}, "O4": {"Vzz_1e21_V_per_m2": 9.46, "asymmetry": 0.01, "isotope": "17O", "quadrupole_coupling_size_MHz": 5.86, "highest_NQR_line_MHz": 1.76}, "O5": {"Vzz_1e21_V_per_m2": 8.02, "asymmetry": 0.44, "isotope": "17O", "quadrupole_coupling_size_MHz": 4.96, "highest_NQR_line_MHz": 1.44}, "O6": {"Vzz_1e21_V_per_m2": 9.58, "asymmetry": 0.11, "isotope": "17O", "quadrupole_coupling_size_MHz": 5.93, "highest_NQR_line_MHz": 1.78}, "O7": {"Vzz_1e21_V_per_m2": 9.09, "asymmetry": 0.52, "isotope": "17O", "quadrupole_coupling_size_MHz": 5.63, "highest_NQR_line_MHz": 1.61}, "O8": {"Vzz_1e21_V_per_m2": 9.49, "asymmetry": 0.67, "isotope": "17O", "quadrupole_coupling_size_MHz": 5.88, "highest_NQR_line_MHz": 1.64}}}, "ground_state": {"method": "r²SCAN+U", "program": "dft", "energy_above_hull_meV_per_atom": 46, "magnetic_order": "ferrimagnetic", "kind_of_order_is_decided_in_this_method": false}, "notes_on_the_results": {"notes": ["By Löwdin's projections, Sb's p orbital along the axis of Vzz holds 0.56 electrons, and the two across it 0.50 each on average. These counts move charge from anions to cations, so they compare only between sites with like neighbours, and to about 0.03 electron. In our tests an imbalance of under 0.2 electron followed the gradient poorly.", "Where the asymmetry is near 1, Vzz's sign and axis say little.", "The remaining notes are on the crystal's structure and ground state.", "The crystal's relaxation moved far from the starting structure.", "The magnetic order is undecided, since the lowest states are too close to rank with confidence.", "The electrons with a U may settle in several states, and this is the lowest that a search found in this cell."]}, "run_times": {"this_property": ["r²SCAN+U single point with electric field gradients (36 atoms, 128 k-points, spin-polarised): 74 s on 16 vCPUs (AMD EPYC).", "r²SCAN+U single point (36 atoms, 128 k-points, spin-polarised): 2.0 min on 16 vCPUs (AMD EPYC).", "Together these used 52 vCPU-minutes."]}}